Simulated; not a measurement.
{"formula": "VFe2Ni6", "space_group": "C2/m", "property": "orbital make-up of the electronic states", "method": {"name": "r²SCAN, with Löwdin's projections of the states", "program": "our DFT code", "known_error": "In our tests on 61 crystals, our DFT code and VASP agreed within 0.05 eV on a centre and 1 point on a share nine times in ten, but another choice of orbitals often changes a share by 10 to 60% of itself, and typically moves a centre by 0.1 eV, or by 0.3 for an early metal's d and 0.7 for a metal's p."}, "notes": ["Our DFT code projects the states on free atoms' orbitals, made orthogonal by Löwdin's method, and our own script averages over energy, so counts and shares are approximate.", "A shell's centre is the mean energy of the middle 80% of its filled states, over all its element's atoms, and its marks are the means around their 10% and 90% points. Its count includes its share of the bonds, so a formally empty shell has one too.", "Energies are from the Fermi level, and states are counted down to −12 eV, or −17 for V 3d. A shell may have gaps between its marks, so its centre is a mean and needn't be a level. Weight in a distant band can pull a mark far out, and the centre too.", "Densities of states are of both spins, and are converged to about 5%, except beside narrow peaks and in dips. Those at the Fermi level are averaged over about 0.1 eV, so beside a steep edge they take in its tail.", "The rest of the states lies in shells that aren't named, such as most elements' outer s, or in no orbital, as between the atoms. Most metals' empty p shells aren't projected on, so their neighbours' counts and shares take in part of that weight.", "The remaining notes are on the crystal's structure and ground state.", "r²SCAN puts the magnetic metals Cr, Fe and Co too low in energy beside many of their compounds, so one that has been made can seem unstable, most of all where that element is among its competing phases.", "r²SCAN can give a metal moments that are too large, or that the real one lacks, and can choose the wrong order."], "values": {"filled_shells": {"V 3d": {"electrons_per_atom": 4.0, "centre_eV": -2.46, "lower_mark_eV": -4.8, "upper_mark_eV": -0.4}, "Fe 3d": {"electrons_per_atom": 6.6, "centre_eV": -3.34, "lower_mark_eV": -5.1, "upper_mark_eV": -1.1}, "Ni 3d": {"electrons_per_atom": 8.8, "centre_eV": -2.37, "lower_mark_eV": -4.3, "upper_mark_eV": -0.9}}, "states_at_the_fermi_level_per_eV_per_atom": 0.76, "mean_states_per_eV_per_atom_in_ranges_from_the_fermi_level": {"−1.5 to 0 eV": 1.35, "−0.3 to 0 eV": 0.83, "0 to 0.3 eV": 0.84, "0 to 1.5 eV": 0.93}, "shares_at_the_fermi_level_percent": {"Ni 3d": 55, "V 3d": 16, "Fe 3d": 15, "the rest": 14}, "states_at_the_fermi_level_per_eV_per_atom_of_its_element": {"V 3d": 1.09, "Fe 3d": 0.51, "Ni 3d": 0.62}}, "structure": {"cell": {"a": 7.969, "b": 3.524, "c": 7.507, "beta": 109.04}, "sites": [["V", "2a", 0, 0, 0], ["Fe", "4i", 0.3276, 0, 0.7704], ["Ni", "4i", 0.0009, 0, 0.6666], ["Ni", "4i", 0.3347, 0, 0.1118], ["Ni", "4i", 0.3356, 0, 0.4475]], "relaxed_in": "r²SCAN", "starting_structure": "a calculated one from the Alexandria database"}, "ground_state": {"method": "r²SCAN", "program": "our DFT code", "energy_above_hull_meV_per_atom": 71, "magnetic_order": "ferrimagnetic"}, "notes_on_the_results": {"notes": ["Within 1.5 eV of the Fermi level the density of states, per eV and atom and averaged over about 0.1 eV, is highest (2.69) at −1.45 eV. Within 1.5 eV of the Fermi level it is lowest (0.76) at the Fermi level."]}, "run_times": {"this_property": ["Our DFT code, r²SCAN single point with density of states (9 atoms, 12×12×12 k-mesh, 21×21×21 k-mesh for the density of states, spin-polarised): 4.6 min on 16 vCPUs (AMD EPYC)."]}}